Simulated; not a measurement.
{"formula": "ZrO2", "space_group": "P2_1/c", "property": "doping limits", "method": {"name": "r²SCAN supercells of the charged native defects, at one k-point, corrected for their size, and set against HSE06's band edges, with the energies of some that come near setting a limit from a larger supercell of 144 atoms", "program": "VASP 6.6.1, with our DFT code for the band edges and the permittivity, and pydefect 0.10.1 for the correction", "known_error": "Where two crystals' limits differed by 0.75 eV or more, the one with the lower value had reached the higher measured carrier density in 26 of 26 p-type pairs, mostly against three oxides, and 36 of 47 n-type ones, and in wide gaps the limits can be too hopeful by 0.7 eV or more."}, "notes": ["The limits are from vacancies of Zr and O; interstitial Zr and O; the antisites O on Zr and Zr on O. Net charges are in brackets, with any spin. With its electrons paired, each is taken at its usual charges, or, if it has none, at growing charges of both signs, up to one that is too great for it, and beyond 4 only as far as its ions' full charges lead. Unpaired electrons are tried where one of those states has a level for them. A listed state needn't be the defect's stable one anywhere in the gap, and at a high charge may include carriers that the host traps beside it. The supercell has 72 atoms, and its images lie 9.6 Å apart. There, at one mean-value k-point, away from Γ, VASP relaxed 54 defect structures with PBEsol, and then, with r²SCAN, each defect's best at each charge that it held. A relaxation stops, often at its first step in the second functional, once it is predicted to gain under 4 meV more in the first or 8 meV in the second, and that gain is counted. One that runs out of steps may have up to 50 meV left. The size correction (after Kumagai and Oba) uses a static permittivity of 17 to 23 by axis.", "A limit is the Fermi level at which the first of these native defects costs nothing, and says nothing of whether a dopant dissolves or is shallow.", "Aligned by the mean electrostatic potential, HSE06's valence-band top lies 0.70 eV below r²SCAN's, and its conduction-band bottom 0.36 eV above r²SCAN's, whose gap is 4.15 eV with the supercell's settings. HSE06 can make a gap this wide too narrow, and both limits too hopeful. In our tests the limits were up to 0.7 eV too hopeful in main-group oxides and nitrides, and the gaps fell shortest in salts, while those of titanates and a tantalate were about right. The chemical potentials are bounded by the crystal's competing phases, calculated in our DFT code with r²SCAN at 0 K, and by O₂ at 1000 K and 1 bar, with free energies from CODATA and the NIST-JANAF tables. Any lower form of its own formula is ignored.", "The remaining notes are on the crystal's structure and ground state.", "The gap in r²SCAN is typically 20 to 30% too narrow, by our tests."], "values": {"host_band_gap_eV": 5.21, "p_type_limit_above_valence_band_eV": 1.1, "n_type_limit_below_conduction_band_eV": -0.42, "growth_for_these_limits": "the best for each doping"}, "structure": {"cell": {"a": 5.154, "b": 5.225, "c": 5.332, "beta": 99.41}, "sites": [["Zr", "4e", 0.2239, 0.0422, 0.2903], ["O", "4e", 0.0503, 0.7427, 0.5222], ["O", "4e", 0.4313, 0.1674, 0.6551]], "relaxed_in": "r²SCAN", "starting_structure": "a measured one from the Crystallography Open Database"}, "ground_state": {"method": "r²SCAN", "program": "our DFT code", "energy_above_hull_meV_per_atom": 0, "magnetic_order": "none"}, "notes_on_the_results": {"notes": ["With r²SCAN, VASP also relaxed the defects that come within 0.2 eV of setting a limit in a larger supercell, of 144 atoms whose images lie 12.5 Å apart, and corrected them likewise. That changed their energies by +0.01 eV for the O vacancy (2+) and +0.17 eV for the Zr vacancy (4−). The results include those changes, while the structures and the other defects' energies are the first cell's. The first cell alone gave a p-type limit of 1.10 eV and an n-type limit of −0.37 eV. In our tests, doubling the cell once more moved such defects' pinning levels by 0.03 eV on average, either way, and by 0.16 at most.", "p-type limit: 1.10 eV, counted from the valence-band top into the gap. With the Fermi level there, the O vacancy (2+) costs nothing. This is in the growth that favours p-type doping most, with chemical potentials, counted from the elements at 0 K, of −9.03 eV for Zr and −1.10 eV for O, in equilibrium with O₂ gas at 1000 K and 1 bar.", "In that growth, with the Fermi level at the valence-band top, the formation energies, in the order in which the donors would pin it, are −2.19 eV for the O vacancy (2+), −2.88 eV for Zr on O (6+), −1.54 eV for interstitial Zr (4+), 0.07 eV for Zr on O (5+, spin 1/2), 1.27 eV for interstitial Zr (3+, spin 1/2), 3.24 eV for Zr on O (4+), 1.35 eV for the O vacancy (+, spin 1/2), 6.11 eV for Zr on O (3+, spin 1/2), 9.66 eV for Zr on O (2+) and 13.66 eV for Zr on O (+, spin 1/2). Around the O vacancy (2+), its 3 nearest Zr (at first 2.05 to 2.16 Å away) move about 0.2 Å outwards.", "n-type limit: −0.42 eV, counted from the conduction-band bottom into the gap, and so inside the band. Only with the Fermi level there would the Zr vacancy (4−) cost nothing. In a gap this wide, the error in that edge leaves it open whether n-type doping is hindered. This is in the growth that favours n-type doping most, with chemical potentials, counted from the elements at 0 K, of −0.39 eV for Zr and −5.42 eV for O, in equilibrium with solid ZrO (structure by analogy). The limit depends on how stable solid ZrO really is, for which only a predicted structure was used.", "In that growth, with the Fermi level at the conduction-band bottom, the formation energies, in the order in which the acceptors would pin it, are 1.67 eV for the Zr vacancy (4−), 1.28 eV for interstitial O (2−), 4.36 eV for O on Zr (6−), 6.60 eV for O on Zr (5−, spin 1/2), 5.00 eV for the Zr vacancy (3−, spin 1/2), 7.67 eV for O on Zr (4−), 5.50 eV for Zr on O (2−), 10.62 eV for O on Zr (3−, spin 1/2), 4.39 eV for interstitial O (−, spin 1/2), 4.77 eV for Zr on O (−, spin 1/2), 13.25 eV for O on Zr (2−) and 16.70 eV for O on Zr (−, spin 1/2). Where a defect costs more at a greater charge, by these energies it never takes that charge with the Fermi level in the gap. Around the Zr vacancy (4−), its 7 nearest O (at first 2.05 to 2.27 Å away) move about 0.2 Å outwards.", "O on Zr (2+) and O on Zr (+) are left out, since each doesn't hold that charge here, and takes electrons from the valence band or from distant atoms. Zr on O (4−) and Zr on O (3−) are left out, since each doesn't hold that charge here, and gives electrons to the conduction band or to distant atoms. Whether a defect holds a charge was tested only in PBEsol or r²SCAN, so a state that is left out might be held with the Fermi level between r²SCAN's band edge and HSE06's. The n-type limit lies beyond r²SCAN's own band edge, so such a state could pin the Fermi level sooner. A hole or an electron in a wide orbital that is made of a band's own states is taken to move with that band's edge from r²SCAN to HSE06. The formation energies above include that change, which is 0.72 eV for Zr on O (2−)."]}, "run_times": {"this_property": ["Our DFT code, r²SCAN single point (12 atoms, 72 k-points): 8 s on 4 vCPUs (AMD EPYC).", "Our DFT code, HSE06 single point with band energies (12 atoms, 40 k-points, bands at 5 k-points): 29 s on 16 vCPUs (AMD EPYC).", "Our DFT code, r²SCAN single point with band energies (12 atoms, 126 k-points, bands at 4 k-points): 7 s on 4 vCPUs (AMD EPYC).", "Our DFT code, r²SCAN DFPT Γ-point phonons, permittivity and Born charges with their ground state (12 atoms, 72 k-points, further k-points of its own for the field's response): 28 s on 16 vCPUs (Intel Xeon).", "pydefect, finite-size charge corrections, 78 runs: 1 to 4 s each on 4 vCPUs, summing to 2.7 min.", "Its runs, timed or not, include those on the perfect crystal, and any on an element, but not those behind its hull of competing phases."]}}